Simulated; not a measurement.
{"formula": "Ba8PdPtAu2", "space_group": "P2/m", "property": "electric field gradients and quadrupole couplings", "method": {"name": "r²SCAN", "program": "our DFT code", "known_error": "These runs use's own PAW data, which differ from the ground state's."}, "notes": ["The gradients are for atoms at rest. Vzz is the tensor's principal value of largest size. A coupling is the size of eQVzz/h, for the isotope's tabulated quadrupole moment Q (Stone, IAEA, INDC(NDS)-0833, 2021). A site's number counts its element's sites in the structure's order.", "Spin–orbit coupling is left out, which can move the gradients at and beside Pt and Au. In our tests it moved some heavy elements' by next to nothing, and Bi's in Bi₂Se₃ by over half.", "At Ba1, Ba2, Ba3, Pd and Pt, a coarser mesh of k-points may change the gradient by up to a quarter, or by 0.04 × 10²¹ V/m² where it is small.", "We haven't compared a gradient at Pt with measurement, so the known error doesn't cover it."], "caution": "Some of these results are doubtful; see the notes after them.", "values": {"sites": {"Ba1": {"Vzz_1e21_V_per_m2": 4.87, "asymmetry": 0.79, "isotope": "137Ba", "quadrupole_coupling_size_MHz": 27.8, "highest_NQR_line_MHz": 15.3}, "Ba2": {"Vzz_1e21_V_per_m2": 4.93, "asymmetry": 0.95, "isotope": "137Ba", "quadrupole_coupling_size_MHz": 28.1, "highest_NQR_line_MHz": 16.0}, "Ba3": {"Vzz_1e21_V_per_m2": 6.12, "asymmetry": 0.28, "isotope": "137Ba", "quadrupole_coupling_size_MHz": 34.9, "highest_NQR_line_MHz": 17.7}, "Pd": {"Vzz_1e21_V_per_m2": -2.62, "asymmetry": 0.57, "isotope": "105Pd", "quadrupole_coupling_size_MHz": 41.8, "highest_NQR_line_MHz": 11.9}, "Pt": {"Vzz_1e21_V_per_m2": 5.16, "asymmetry": 0.78}, "Au": {"Vzz_1e21_V_per_m2": 8.85, "asymmetry": 0.62, "Vzz_axis": "along b", "isotope": "197Au", "quadrupole_coupling_size_MHz": 117, "highest_NQR_line_MHz": 62.2}}}, "structure": {"cell": {"a": 7.637, "b": 9.523, "c": 7.711, "beta": 90.42}, "sites": [["Ba", "2m", 0.2847, 0, 0.3034], ["Ba", "2n", 0.2822, 0.5, 0.3004], ["Ba", "4o", 0.2027, 0.2532, 0.8145], ["Pd", "1a", 0, 0, 0], ["Pt", "1b", 0, 0.5, 0], ["Au", "2l", 0.5, 0.2507, 0.5]], "relaxed_in": "r²SCAN", "starting_structure": "a calculated one from the Alexandria database"}, "ground_state": {"method": "r²SCAN", "program": "our DFT code", "energy_above_hull_meV_per_atom": 0, "magnetic_order": "none"}, "notes_on_the_results": {"notes": ["By Löwdin's projections in our DFT code, Au's d orbitals hold 9.70 electrons, and dxy + dx²−y² − (dxz + dyz)/2 − dz² is 0.00, with z along the axis of Vzz. These counts move charge from anions to cations, so they compare only between sites with like neighbours, and to about 0.03 electron. A positive imbalance makes Vzz more positive, but uneven p orbitals, which aren't counted, often outweigh it.", "The gradient at Pd and Pt is what is left of large parts that cancel. In our repeats of gradients over 0.3 × 10²¹ V/m² that passed our other checks, our DFT code's and VASP's sizes differed by over a quarter at 3 of 36 sites of Pd.", "The gradient at Au is less sure than the known error says. Those of linear gold(I) were 11 to 38% too small, and those of square-planar gold(III) up to 1.9 mm/s off, most of all where the measured one is near zero.", "Where the asymmetry is near 1, Vzz's sign and axis say little."]}, "run_times": {"this_property": ["Our DFT code, r²SCAN single point with electric field gradients (12 atoms, 360 k-points): 44 s on 16 vCPUs (Intel Xeon).", "Our DFT code, r²SCAN single point with electric field gradients on a coarser k-mesh as a check (12 atoms, 160 k-points): 2.0 min on 4 vCPUs (Intel Xeon).", "Our DFT code, r²SCAN single point (12 atoms, 160 k-points): 30 s on 16 vCPUs (AMD EPYC).", "Together these used 28 vCPU-minutes."]}}